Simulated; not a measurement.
{"formula": "La2ScIn3", "space_group": "P4/mmm", "property": "relaxed structure and formation energy", "method": {"name": "r²SCAN", "program": "dft", "known_error": "On alloys and other crystals with few anions or none in our tests, it missed measured formation enthalpies by 0.05 eV per atom and volumes by 1.5% on average. Its competing phases and elements may have used any of our builds. Put on one zero, their energies agreed within 0.13 meV per atom in nine of ten, but about one magnetic run in fifty ended in another state."}, "notes": ["The hull is built from a list of measured and predicted phases of these elements, in the same method. Most of those were relaxed by a learned potential and then loosely by DFT, which in a few left the potential's cell as it was.", "In our tests the cohesive energies of 22 transition metals missed by 0.4 eV per atom on average, and a compound carries its elements' errors in proportion.", "The states at the Fermi level are averaged over about 0.1 eV.", "A label such as In1 counts that element's sites, in the structure's order.", "The formation energy is relative to double hcp La, hcp Sc (ferromagnetic in r²SCAN, unlike the real metal; the moments lower that metal by about 40 meV per Sc atom) and tetragonal In.", "Our list of phases has no other structure of this formula, so none was compared."], "values": {"formation_energy_eV_per_atom": -0.596, "energy_above_hull_meV_per_atom": 29, "cohesive_energy_eV_per_atom": 3.78, "band_gap_eV": 0.0, "states_at_fermi_level_per_eV_per_atom": 0.6, "unenhanced_sommerfeld_coefficient_mJ_per_K2_per_mol_of_atoms": 1.4, "density_g_per_cm3": 6.62, "volume_Å3_per_atom": 27.89, "magnetic_order": "none", "dimensions_of_bonding": 3, "is_polar": false, "nearest_neighbours_Å": {"Sc–In": 3.1, "La–In": 3.41}, "neighbours": {"La": "8 In (4 at 3.41 and 4 at 3.44 Å), 4 La at 3.75 Å and 1 Sc at 3.79 Å", "Sc": "8 In at 3.10 Å, 4 Sc at 3.75 Å and 2 La at 3.79 Å", "In1": "8 La at 3.41 Å", "In2": "4 Sc at 3.10 Å, 1 In at 3.21 Å and 4 La at 3.44 Å"}, "lowest_mixture_of_other_formulas": [{"formula": "LaIn", "space_group": "I4/mmm", "share_of_atoms": 0.667, "formation_energy_eV_per_atom": -0.66, "structure_is_from": "our own calculations"}, {"formula": "ScIn", "space_group": "P4/mmm", "share_of_atoms": 0.333, "formation_energy_eV_per_atom": -0.556, "structure_is_from": "the Materials Project"}], "energy_above_that_mixture_meV_per_atom": 29}, "structure": {"cell": {"a": 3.755, "c": 11.868}, "sites": [["La", "2g", 0, 0, 0.3195], ["Sc", "1a", 0, 0, 0], ["In", "1d", 0.5, 0.5, 0.5], ["In", "2h", 0.5, 0.5, 0.1353]], "relaxed_in": "r²SCAN", "before_relaxation": {"source": "a calculated one from the Alexandria database", "space_group": "P4/mmm", "cell": {"a": 3.758, "c": 11.877}, "sites": [["La", "2g", 0, 0, 0.3203], ["Sc", "1a", 0, 0, 0], ["In", "1d", 0.5, 0.5, 0.5], ["In", "2h", 0.5, 0.5, 0.1374]]}}, "notes_on_the_results": {"notes": ["DFT reaches this structure both by itself and after a learned potential has taken the relaxation's first steps. No distortion of lower symmetry was looked for, except any that an order of spins or orbitals brings, so the crystal may be unstable against one.", "No lower state came from starting with parallel or opposed spins."]}, "run_times": {"relaxation_and_ground_state": ["The learned potential PET-MAD, first guess at the structure, which DFT may not use (6 atoms): 17 s on 4 vCPUs (AMD EPYC).", "r²SCAN single point, 13 runs: from 7 s (6 atoms, 196 k-points, light settings) to 36 s (6 atoms, 196 k-points, spin-polarised, light settings) on 4 vCPUs (AMD EPYC), summing to 3.6 min.", "r²SCAN single point (12 atoms, 128 k-points, spin-polarised, light settings): 14 s on 16 vCPUs (AMD EPYC).", "r²SCAN relaxation, 2 runs (6 atoms, 256 k-points, spin-polarised, 8 steps): 20 to 24 s each on 16 vCPUs (AMD EPYC).", "r²SCAN relaxation, 2 runs (6 atoms): 12 s (100 k-points, 4 steps) and 16 s (256 k-points, 2 steps) on 4 vCPUs (AMD EPYC).", "r²SCAN single point with band energies (6 atoms, 256 k-points, bands at 149 k-points): 12 s on 4 vCPUs (AMD EPYC).", "Together these used 34 vCPU-minutes."]}}